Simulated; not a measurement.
{"material": "monolayer PdS₂ on ZrTe₂", "family": "contacts to monolayer semiconductors", "design": {"channel": "PdS2", "contact": "ZrTe2", "face": null}, "system": "monolayer PdS₂ on ZrTe₂", "channel": "PdS₂", "contact": "ZrTe₂", "contact_structure": "1T", "contact_face": "(0001)", "method": "One unstrained sheet on a slab of the contact, relaxed in r²SCAN+rVV10 by our DFT code, with 0.1 eV of Gaussian smearing, from a structure that the learned potential PET-MAD had chosen and relaxed. The free sheet's HSE06 band edges, with spin–orbit shifts from r²SCAN in VASP, are placed by the electrostatic potential at the sheet's innermost atoms. The values are the cells' weighted mean.", "check_against_measurements": {"summary": "Against published spectra of 18 monolayers on clean conductors (such as those of Bruix et al.), hole barriers were 0.20 eV off (root mean square, and 0.64 at worst), and the change from one channel to another 0.13 eV off, while three monolayer transistors' electron barriers (Xing et al. and Liu et al.) were 0.16 to 0.63 eV under the calculated ones. The change from one contact to another is much less sure: in those spectra it was 0.23 eV off, no better than predicting no change (0.20), and in devices, mostly of thicker flakes that were calculated as one sheet, it was 0.34 eV off against 0.42, a gain that rests on one laboratory's series, with only 5 of 14 large calculated changes measured at half their size or more. One more measured contact gave no result, as its relaxation didn't settle. A later comparison, with one spectrum each of MoSSe, WSSe, PtTe₂, phosphorene, arsenene and PbI₂ (such as that of Sakano et al.), was worse: their hole barriers were 0.38 eV off (0.73 for phosphorene), and a change of channel 0.41 eV, against 0.73 for predicting none. Beyond those, only the dichalcogenides of Mo and W, PtSe₂, InSe and GaSe were compared. The other properties, the metallic compounds and most of the other contacts weren't.", "properties": {"electron barrier": {"bar": "missed, with an error of 0.23 eV in a change of contact in spectra, against 0.20 for predicting no change, though it met the bar in devices and, over all the spectra, for a change of channel", "least_change_taken_as_resolved": "0.45 eV"}, "hole barrier": {"bar": "missed, with an error of 0.23 eV in a change of contact in spectra, against 0.20 for predicting no change, though it met the bar in devices and, over all the spectra, for a change of channel", "least_change_taken_as_resolved": "0.45 eV"}}, "failed": {"a barrier's change between two contacts, against spectra": "an error in a change of 0.23 eV, against a bar of 0.40 and 0.20 for predicting no change, though it beat that against devices"}}, "limits": "This is an ideal, clean and static contact to an undoped sheet, unlike a metal that is evaporated straight onto one. The free sheet's edges are moved rigidly, which leaves out the contact's screening of the gap and the mixing of their states. Barriers read from transistors can be far lower. Only pure Fe, Co and Ni have spin, and no charge density wave is looked for, though a contact's free top layer can relax into one. The sheet can shift one thin slab's work function by up to about 0.3 eV.", "definitions": "The electron barrier is the sheet's conduction edge less the Fermi level, and the hole barrier the Fermi level less its valence edge. The spacing is between the two facing planes of atoms. The work of separation parts the two without letting either relax.", "free_sheet": {"structure": "pentagonal", "lattice_A": [5.407, 5.526], "ionisation_energy_eV": 6.224, "electron_affinity_eV": 3.987}, "values": {"electron_barrier_eV": 0.989, "hole_barrier_eV": 1.248, "work_function_of_slab_underside_eV": 5.028, "vacuum_level_change_on_adding_sheet_eV": -0.023, "rigid_work_of_separation_J_per_m2": 0.264, "spacing_between_outer_planes_A": 3.265}, "cells": [{"contact_thickness": "2 layers", "contact_strains": [0.0278, -0.0166], "area_A2": 209.16, "weight": 0.826, "values": {"electron_barrier_eV": 1.001, "hole_barrier_eV": 1.236, "work_function_of_slab_underside_eV": 5.041, "vacuum_level_change_on_adding_sheet_eV": -0.024, "rigid_work_of_separation_J_per_m2": 0.262, "spacing_between_outer_planes_A": 3.265}, "largest_force_eV_per_A": 0.006, "structure_from_learned_potential": {"cell_A": [[5.407, 11.052, 0.0], [-16.221, 5.526, 0.0], [0.0, 0.0, 29.133]], "symbols": ["S", "S", "Pd", "Pd", "S", "S", "S", "S", "Pd", "Pd", "S", "S", "S", "S", "Pd", "Pd", "S", "S", "S", "S", "Pd", "Pd", "S", "S", "S", "S", "Pd", "Pd", "S", "S", "S", "S", "Pd", "Pd", "S", "S", "S", "S", "Pd", "Pd", "S", "S", "Te", "Te", "Te", "Te", "Te", "Te", "Te", "Te", "Te", "Te", "Te", "Te", "Te", "Te", "Te", "Zr", "Zr", "Zr", "Zr", "Zr", "Zr", "Zr", "Zr", "Zr", "Zr", "Zr", "Zr", "Zr", "Zr", "Zr", "Te", "Te", "Te", "Te", "Te", "Te", "Te", "Te", "Te", "Te", "Te", "Te", "Te", "Te", "Te", "Te", "Te", "Te", "Te", "Te", "Te", "Te", "Te", "Te", "Te", "Te", "Te", "Te", "Te", "Te", "Zr", "Zr", "Zr", "Zr", "Zr", "Zr", "Zr", "Zr", "Zr", "Zr", "Zr", "Zr", "Zr", "Zr", "Zr", "Te", "Te", "Te", "Te", "Te", "Te", "Te", "Te", "Te", "Te", "Te", "Te", "Te", "Te", "Te"], "positions_A": [[-14.92, 18.136, 22.067], [-13.326, 20.908, 21.922], [-12.79, 18.725, 21.327], [-10.1, 21.48, 21.234], [-12.25, 22.102, 20.594], [-10.648, 19.302, 20.645], [-14.941, 23.654, 21.902], [-13.338, 26.388, 22.004], [-12.784, 24.26, 21.268], [-10.074, 27.025, 21.411], [-12.217, 27.642, 20.778], [-10.619, 24.894, 20.704], [-9.556, 18.135, 21.984], [-7.953, 20.88, 21.921], [-7.392, 18.712, 21.339], [-4.69, 21.47, 21.304], [-6.835, 22.086, 20.644], [-5.228, 19.292, 20.695], [-9.541, 23.618, 21.943], [-7.924, 26.388, 22.04], [-7.386, 24.24, 21.318], [-4.694, 27.011, 21.382], [-6.85, 27.6, 20.731], [-5.228, 24.856, 20.719], [-4.094, 12.575, 22.128], [-2.487, 15.382, 22.04], [-1.962, 13.208, 21.414], [0.732, 15.966, 21.279], [-1.432, 16.557, 20.676], [0.196, 13.779, 20.739], [-4.11, 18.133, 22.019], [-2.542, 20.87, 21.988], [-1.969, 18.731, 21.298], [0.732, 21.5, 21.378], [-1.422, 22.135, 20.775], [0.173, 19.369, 20.646], [-4.163, 23.619, 22.011], [-2.564, 26.408, 22.133], [-1.992, 24.256, 21.467], [0.739, 27.014, 21.453], [-1.43, 27.579, 20.837], [0.177, 24.854, 20.894], [-0.037, 0.034, 17.447], [1.76, 3.723, 17.43], [-2.247, 3.339, 17.474], [-6.266, 2.979, 17.398], [3.538, 7.395, 17.442], [-0.456, 7.01, 17.411], [-4.43, 6.636, 17.406], [-8.4, 6.3, 17.37], [-12.307, 5.946, 17.348], [1.339, 10.703, 17.488], [-2.652, 10.319, 17.394], [-6.574, 9.952, 17.345], [-10.516, 9.619, 17.365], [-4.777, 13.66, 17.338], [-8.697, 13.284, 17.407], [-0.172, 2.363, 15.709], [1.629, 6.042, 15.679], [-2.353, 5.638, 15.672], [-6.32, 5.287, 15.637], [3.429, 9.737, 15.729], [-0.546, 9.344, 15.687], [-4.51, 8.941, 15.616], [-8.474, 8.604, 15.597], [-12.434, 8.269, 15.619], [-4.148, 1.968, 15.724], [-2.711, 12.633, 15.625], [-6.667, 12.285, 15.605], [-10.621, 11.954, 15.653], [-10.266, 4.927, 15.59], [-8.816, 15.613, 15.655], [-2.078, 0.998, 13.953], [-0.272, 4.671, 13.922], [-4.234, 4.27, 13.914], [-8.195, 3.921, 13.855], [1.541, 8.382, 13.937], [-2.415, 7.966, 13.897], [-6.402, 7.598, 13.849], [-10.382, 7.269, 13.841], [-14.359, 6.903, 13.902], [-0.606, 11.664, 13.912], [-4.6, 11.284, 13.855], [-8.584, 10.953, 13.857], [-12.537, 10.611, 13.887], [-6.783, 14.629, 13.855], [-10.753, 14.289, 13.914], [0.0, 0.0, 10.518], [1.802, 3.684, 10.518], [-2.163, 3.316, 10.518], [-6.128, 2.947, 10.518], [3.605, 7.368, 10.518], [-0.36, 7.0, 10.518], [-4.326, 6.631, 10.518], [-8.291, 6.263, 10.518], [-12.256, 5.894, 10.518], [1.442, 10.684, 10.518], [-2.523, 10.315, 10.518], [-6.488, 9.947, 10.518], [-10.454, 9.578, 10.518], [-4.686, 13.631, 10.518], [-8.651, 13.263, 10.518], [-0.12, 2.333, 8.76], [1.682, 6.017, 8.76], [-2.283, 5.649, 8.76], [-6.248, 5.28, 8.76], [3.484, 9.701, 8.76], [-0.481, 9.333, 8.76], [-4.446, 8.964, 8.76], [-8.411, 8.596, 8.76], [-12.376, 8.228, 8.76], [-4.085, 1.965, 8.76], [-2.643, 12.649, 8.76], [-6.608, 12.28, 8.76], [-10.574, 11.912, 8.76], [-10.213, 4.912, 8.76], [-8.771, 15.596, 8.76], [-2.043, 0.982, 7.0], [-0.24, 4.666, 7.0], [-4.205, 4.298, 7.0], [-8.171, 3.93, 7.0], [1.562, 8.35, 7.0], [-2.403, 7.982, 7.0], [-6.368, 7.614, 7.0], [-10.333, 7.245, 7.0], [-14.298, 6.877, 7.0], [-0.601, 11.666, 7.0], [-4.566, 11.298, 7.0], [-8.531, 10.929, 7.0], [-12.496, 10.561, 7.0], [-6.729, 14.613, 7.0], [-10.694, 14.245, 7.0]]}, "structure_after_dft": {"cell_A": [[5.407, 11.052, 0.0], [-16.221, 5.526, 0.0], [0.0, 0.0, 29.133]], "symbols": ["S", "S", "Pd", "Pd", "S", "S", "S", "S", "Pd", "Pd", "S", "S", "S", "S", "Pd", "Pd", "S", "S", "S", "S", "Pd", "Pd", "S", "S", "S", "S", "Pd", "Pd", "S", "S", "S", "S", "Pd", "Pd", "S", "S", "S", "S", "Pd", "Pd", "S", "S", "Te", "Te", "Te", "Te", "Te", "Te", "Te", "Te", "Te", "Te", "Te", "Te", "Te", "Te", "Te", "Zr", "Zr", "Zr", "Zr", "Zr", "Zr", "Zr", "Zr", "Zr", "Zr", "Zr", "Zr", "Zr", "Zr", "Zr", "Te", "Te", "Te", "Te", "Te", "Te", "Te", "Te", "Te", "Te", "Te", "Te", "Te", "Te", "Te", "Te", "Te", "Te", "Te", "Te", "Te", "Te", "Te", "Te", "Te", "Te", "Te", "Te", "Te", "Te", "Zr", "Zr", "Zr", "Zr", "Zr", "Zr", "Zr", "Zr", "Zr", "Zr", "Zr", "Zr", "Zr", "Zr", "Zr", "Te", "Te", "Te", "Te", "Te", "Te", "Te", "Te", "Te", "Te", "Te", "Te", "Te", "Te", "Te"], "positions_A": [[-14.906, 18.126, 21.986], [-13.322, 20.901, 21.824], [-12.791, 18.722, 21.227], [-10.094, 21.48, 21.121], [-12.244, 22.098, 20.475], [-10.65, 19.3, 20.54], [-14.926, 23.652, 21.798], [-13.336, 26.379, 21.877], [-12.782, 24.258, 21.143], [-10.064, 27.028, 21.308], [-12.202, 27.656, 20.667], [-10.618, 24.903, 20.585], [-9.559, 18.135, 21.902], [-7.962, 20.878, 21.829], [-7.396, 18.712, 21.268], [-4.689, 21.472, 21.225], [-6.83, 22.085, 20.544], [-5.232, 19.289, 20.626], [-9.541, 23.613, 21.831], [-7.93, 26.376, 21.952], [-7.393, 24.241, 21.214], [-4.69, 27.013, 21.295], [-6.847, 27.6, 20.637], [-5.232, 24.866, 20.631], [-4.085, 12.558, 22.044], [-2.487, 15.369, 21.982], [-1.964, 13.208, 21.331], [0.74, 15.967, 21.195], [-1.429, 16.56, 20.615], [0.193, 13.784, 20.665], [-4.106, 18.132, 21.967], [-2.554, 20.864, 21.926], [-1.976, 18.731, 21.235], [0.734, 21.499, 21.28], [-1.426, 22.146, 20.717], [0.154, 19.374, 20.556], [-4.175, 23.614, 21.938], [-2.584, 26.403, 22.082], [-2.004, 24.26, 21.418], [0.744, 27.016, 21.412], [-1.422, 27.577, 20.792], [0.158, 24.867, 20.848], [-0.052, 0.042, 17.394], [1.748, 3.737, 17.385], [-2.26, 3.342, 17.424], [-6.272, 2.985, 17.36], [3.514, 7.412, 17.397], [-0.463, 7.007, 17.36], [-4.43, 6.639, 17.377], [-8.412, 6.31, 17.351], [-12.328, 5.953, 17.325], [1.337, 10.716, 17.439], [-2.657, 10.325, 17.366], [-6.586, 9.951, 17.33], [-10.535, 9.626, 17.339], [-4.782, 13.662, 17.324], [-8.712, 13.294, 17.385], [-0.172, 2.366, 15.649], [1.626, 6.05, 15.617], [-2.359, 5.648, 15.615], [-6.329, 5.298, 15.603], [3.422, 9.741, 15.659], [-0.551, 9.355, 15.647], [-4.515, 8.954, 15.584], [-8.481, 8.616, 15.568], [-12.433, 8.275, 15.579], [-4.154, 1.982, 15.659], [-2.72, 12.65, 15.589], [-6.667, 12.288, 15.588], [-10.626, 11.963, 15.621], [-10.278, 4.934, 15.57], [-8.816, 15.621, 15.61], [-2.083, 1.008, 13.9], [-0.275, 4.674, 13.871], [-4.249, 4.285, 13.869], [-8.206, 3.932, 13.828], [1.53, 8.39, 13.886], [-2.425, 7.977, 13.86], [-6.411, 7.608, 13.825], [-10.379, 7.267, 13.813], [-14.352, 6.903, 13.857], [-0.623, 11.668, 13.874], [-4.608, 11.289, 13.829], [-8.583, 10.961, 13.835], [-12.531, 10.61, 13.846], [-6.777, 14.624, 13.831], [-10.745, 14.286, 13.873], [0.0, 0.0, 10.642], [1.802, 3.684, 10.642], [-2.163, 3.316, 10.642], [-6.128, 2.947, 10.642], [3.605, 7.368, 10.642], [-0.36, 7.0, 10.642], [-4.326, 6.631, 10.642], [-8.291, 6.263, 10.642], [-12.256, 5.894, 10.642], [1.442, 10.684, 10.642], [-2.523, 10.315, 10.642], [-6.488, 9.947, 10.642], [-10.454, 9.578, 10.642], [-4.686, 13.631, 10.642], [-8.651, 13.263, 10.642], [-0.12, 2.333, 8.883], [1.682, 6.017, 8.883], [-2.283, 5.649, 8.883], [-6.248, 5.28, 8.883], [3.484, 9.701, 8.883], [-0.481, 9.333, 8.883], [-4.446, 8.964, 8.883], [-8.411, 8.596, 8.883], [-12.376, 8.228, 8.883], [-4.085, 1.965, 8.883], [-2.643, 12.649, 8.883], [-6.608, 12.28, 8.883], [-10.574, 11.912, 8.883], [-10.213, 4.912, 8.883], [-8.771, 15.596, 8.883], [-2.043, 0.982, 7.119], [-0.24, 4.666, 7.119], [-4.205, 4.298, 7.119], [-8.171, 3.93, 7.119], [1.562, 8.35, 7.119], [-2.403, 7.982, 7.119], [-6.368, 7.614, 7.119], [-10.333, 7.245, 7.119], [-14.298, 6.877, 7.119], [-0.601, 11.666, 7.119], [-4.566, 11.298, 7.119], [-8.531, 10.929, 7.119], [-12.496, 10.561, 7.119], [-6.729, 14.613, 7.119], [-10.694, 14.245, 7.119]]}}, {"contact_thickness": "2 layers", "contact_strains": [-0.0148, -0.0382], "area_A2": 209.16, "weight": 0.174, "values": {"electron_barrier_eV": 0.933, "hole_barrier_eV": 1.304, "work_function_of_slab_underside_eV": 4.969, "vacuum_level_change_on_adding_sheet_eV": -0.018, "rigid_work_of_separation_J_per_m2": 0.274, "spacing_between_outer_planes_A": 3.263}, "largest_force_eV_per_A": 0.009, "structure_from_learned_potential": {"cell_A": [[5.407, 5.526, 0.0], [-21.628, 16.578, 0.0], [0.0, 0.0, 29.41]], "symbols": ["S", "S", "Pd", "Pd", "S", "S", "S", "S", "Pd", "Pd", "S", "S", "S", "S", "Pd", "Pd", "S", "S", "S", "S", "Pd", "Pd", "S", "S", "S", "S", "Pd", "Pd", "S", "S", "S", "S", "Pd", "Pd", "S", "S", "S", "S", "Pd", "Pd", "S", "S", "Te", "Te", "Te", "Te", "Te", "Te", "Te", "Te", "Te", "Te", "Te", "Te", "Te", "Te", "Te", "Te", "Zr", "Zr", "Zr", "Zr", "Zr", "Zr", "Zr", "Zr", "Zr", "Zr", "Zr", "Zr", "Zr", "Zr", "Zr", "Zr", "Te", "Te", "Te", "Te", "Te", "Te", "Te", "Te", "Te", "Te", "Te", "Te", "Te", "Te", "Te", "Te", "Te", "Te", "Te", "Te", "Te", "Te", "Te", "Te", "Te", "Te", "Te", "Te", "Te", "Te", "Te", "Te", "Zr", "Zr", "Zr", "Zr", "Zr", "Zr", "Zr", "Zr", "Zr", "Zr", "Zr", "Zr", "Zr", "Zr", "Zr", "Zr", "Te", "Te", "Te", "Te", "Te", "Te", "Te", "Te", "Te", "Te", "Te", "Te", "Te", "Te", "Te", "Te"], "positions_A": [[-18.672, 18.831, 22.338], [-17.098, 21.59, 22.353], [-16.533, 19.444, 21.647], [-13.832, 22.209, 21.674], [-15.992, 22.829, 21.106], [-14.38, 20.057, 21.007], [-13.244, 13.294, 22.41], [-11.675, 16.068, 22.385], [-11.112, 13.916, 21.696], [-8.402, 16.676, 21.709], [-10.56, 17.284, 21.119], [-8.965, 14.533, 21.033], [-13.291, 18.85, 22.314], [-11.674, 21.61, 22.325], [-11.122, 19.445, 21.712], [-8.415, 22.207, 21.694], [-10.57, 22.799, 21.016], [-8.952, 20.031, 21.136], [-7.86, 7.777, 22.364], [-6.267, 10.558, 22.331], [-5.717, 8.4, 21.683], [-3.005, 11.152, 21.667], [-5.154, 11.746, 21.031], [-3.577, 9.011, 21.013], [-7.85, 13.305, 22.29], [-6.234, 16.063, 22.298], [-5.698, 13.91, 21.63], [-3.003, 16.678, 21.639], [-5.159, 17.292, 21.002], [-3.526, 14.498, 21.036], [-2.498, 2.281, 22.3], [-0.883, 5.049, 22.296], [-0.327, 2.88, 21.705], [2.382, 5.633, 21.672], [0.236, 6.214, 20.978], [1.826, 3.473, 21.087], [-2.448, 7.781, 22.252], [-0.843, 10.532, 22.269], [-0.306, 8.389, 21.562], [2.385, 11.161, 21.592], [0.227, 11.788, 21.002], [1.857, 8.992, 20.942], [0.072, -0.038, 17.657], [2.788, 2.73, 17.672], [-0.938, 3.775, 17.782], [-4.676, 4.821, 17.773], [1.775, 6.544, 17.754], [-1.97, 7.592, 17.814], [-5.724, 8.664, 17.817], [-9.472, 9.739, 17.705], [-13.175, 10.76, 17.688], [-3.01, 11.43, 17.818], [-6.77, 12.493, 17.744], [-10.478, 13.522, 17.664], [-14.171, 14.541, 17.593], [-17.855, 15.545, 17.647], [-11.481, 17.3, 17.608], [-15.15, 18.306, 17.617], [0.6, 2.184, 15.895], [3.297, 4.934, 15.879], [-0.416, 5.98, 15.974], [-4.14, 7.032, 16.001], [-3.107, 3.218, 15.954], [-1.447, 9.782, 15.993], [-5.164, 10.844, 15.993], [-8.883, 11.888, 15.88], [-12.599, 12.898, 15.822], [-7.868, 8.073, 15.979], [-11.601, 9.111, 15.89], [-9.892, 15.678, 15.832], [-13.608, 16.7, 15.773], [-17.312, 17.715, 15.811], [-16.317, 13.938, 15.791], [-14.599, 20.489, 15.812], [-1.576, 1.628, 14.081], [1.115, 4.394, 14.084], [-2.584, 5.427, 14.148], [-6.29, 6.446, 14.167], [0.118, 8.18, 14.15], [-3.596, 9.214, 14.164], [-7.285, 10.233, 14.124], [-11.011, 11.269, 14.034], [-14.739, 12.316, 13.984], [-4.588, 12.995, 14.125], [-8.311, 14.044, 14.03], [-12.026, 15.074, 13.984], [-15.766, 16.124, 13.958], [-19.494, 17.176, 14.011], [-13.058, 18.893, 13.956], [-16.783, 19.932, 14.011], [0.0, 0.0, 10.65], [2.704, 2.763, 10.65], [-1.014, 3.799, 10.65], [-4.731, 4.835, 10.65], [1.69, 6.562, 10.65], [-2.028, 7.598, 10.65], [-5.745, 8.634, 10.65], [-9.462, 9.671, 10.65], [-13.18, 10.707, 10.65], [-3.041, 11.398, 10.65], [-6.759, 12.434, 10.65], [-10.476, 13.47, 10.65], [-14.193, 14.506, 10.65], [-17.911, 15.542, 10.65], [-11.49, 17.269, 10.65], [-15.207, 18.305, 10.65], [0.563, 2.187, 8.826], [3.267, 4.95, 8.826], [-0.451, 5.987, 8.826], [-4.168, 7.023, 8.826], [-3.154, 3.224, 8.826], [-1.464, 9.786, 8.826], [-5.182, 10.822, 8.826], [-8.899, 11.858, 8.826], [-12.616, 12.894, 8.826], [-7.885, 8.059, 8.826], [-11.602, 9.095, 8.826], [-9.913, 15.657, 8.826], [-13.63, 16.693, 8.826], [-17.347, 17.73, 8.826], [-16.334, 13.93, 8.826], [-14.644, 20.492, 8.826], [-1.577, 1.612, 7.0], [1.126, 4.375, 7.0], [-2.591, 5.411, 7.0], [-6.308, 6.447, 7.0], [0.113, 8.174, 7.0], [-3.605, 9.21, 7.0], [-7.322, 10.246, 7.0], [-11.039, 11.282, 7.0], [-14.757, 12.319, 7.0], [-4.618, 13.009, 7.0], [-8.336, 14.046, 7.0], [-12.053, 15.082, 7.0], [-15.77, 16.118, 7.0], [-19.488, 17.154, 7.0], [-13.067, 18.881, 7.0], [-16.784, 19.917, 7.0]]}, "structure_after_dft": {"cell_A": [[5.407, 5.526, 0.0], [-21.628, 16.578, 0.0], [0.0, 0.0, 29.41]], "symbols": ["S", "S", "Pd", "Pd", "S", "S", "S", "S", "Pd", "Pd", "S", "S", "S", "S", "Pd", "Pd", "S", "S", "S", "S", "Pd", "Pd", "S", "S", "S", "S", "Pd", "Pd", "S", "S", "S", "S", "Pd", "Pd", "S", "S", "S", "S", "Pd", "Pd", "S", "S", "Te", "Te", "Te", "Te", "Te", "Te", "Te", "Te", "Te", "Te", "Te", "Te", "Te", "Te", "Te", "Te", "Zr", "Zr", "Zr", "Zr", "Zr", "Zr", "Zr", "Zr", "Zr", "Zr", "Zr", "Zr", "Zr", "Zr", "Zr", "Zr", "Te", "Te", "Te", "Te", "Te", "Te", "Te", "Te", "Te", "Te", "Te", "Te", "Te", "Te", "Te", "Te", "Te", "Te", "Te", "Te", "Te", "Te", "Te", "Te", "Te", "Te", "Te", "Te", "Te", "Te", "Te", "Te", "Zr", "Zr", "Zr", "Zr", "Zr", "Zr", "Zr", "Zr", "Zr", "Zr", "Zr", "Zr", "Zr", "Zr", "Zr", "Zr", "Te", "Te", "Te", "Te", "Te", "Te", "Te", "Te", "Te", "Te", "Te", "Te", "Te", "Te", "Te", "Te"], "positions_A": [[-18.667, 18.833, 22.209], [-17.103, 21.579, 22.233], [-16.537, 19.446, 21.507], [-13.832, 22.217, 21.552], [-15.991, 22.846, 20.997], [-14.388, 20.073, 20.875], [-13.229, 13.285, 22.272], [-11.68, 16.054, 22.241], [-11.109, 13.913, 21.541], [-8.391, 16.677, 21.574], [-10.546, 17.294, 20.995], [-8.96, 14.537, 20.888], [-13.291, 18.844, 22.176], [-11.681, 21.609, 22.2], [-11.126, 19.448, 21.594], [-8.412, 22.208, 21.554], [-10.568, 22.802, 20.878], [-8.964, 20.034, 21.009], [-7.85, 7.77, 22.283], [-6.274, 10.554, 22.232], [-5.717, 8.402, 21.586], [-2.991, 11.155, 21.574], [-5.14, 11.746, 20.933], [-3.576, 9.017, 20.907], [-7.847, 13.3, 22.159], [-6.23, 16.059, 22.169], [-5.695, 13.909, 21.517], [-2.993, 16.675, 21.508], [-5.149, 17.286, 20.857], [-3.518, 14.489, 20.929], [-2.497, 2.274, 22.218], [-0.892, 5.048, 22.213], [-0.337, 2.887, 21.615], [2.386, 5.639, 21.568], [0.237, 6.218, 20.884], [1.806, 3.488, 20.974], [-2.445, 7.781, 22.158], [-0.841, 10.527, 22.183], [-0.308, 8.392, 21.469], [2.388, 11.163, 21.496], [0.229, 11.791, 20.905], [1.855, 8.998, 20.849], [0.092, -0.044, 17.607], [2.812, 2.73, 17.626], [-0.922, 3.774, 17.732], [-4.657, 4.812, 17.727], [1.8, 6.545, 17.701], [-1.956, 7.589, 17.775], [-5.718, 8.665, 17.764], [-9.455, 9.735, 17.654], [-13.158, 10.768, 17.634], [-2.994, 11.435, 17.764], [-6.761, 12.491, 17.695], [-10.462, 13.523, 17.606], [-14.15, 14.544, 17.533], [-17.838, 15.546, 17.591], [-11.468, 17.301, 17.551], [-15.126, 18.307, 17.557], [0.617, 2.182, 15.848], [3.317, 4.939, 15.822], [-0.405, 5.984, 15.921], [-4.133, 7.036, 15.958], [-3.098, 3.218, 15.891], [-1.433, 9.79, 15.949], [-5.16, 10.843, 15.935], [-8.878, 11.888, 15.825], [-12.589, 12.911, 15.757], [-7.861, 8.075, 15.911], [-11.589, 9.119, 15.841], [-9.885, 15.681, 15.775], [-13.593, 16.703, 15.706], [-17.297, 17.726, 15.753], [-16.299, 13.941, 15.732], [-14.59, 20.495, 15.747], [-1.561, 1.629, 14.038], [1.125, 4.392, 14.049], [-2.574, 5.433, 14.11], [-6.28, 6.443, 14.125], [0.124, 8.182, 14.108], [-3.586, 9.211, 14.131], [-7.277, 10.237, 14.077], [-11.005, 11.268, 13.992], [-14.728, 12.315, 13.939], [-4.586, 12.994, 14.082], [-8.302, 14.044, 13.994], [-12.012, 15.076, 13.931], [-15.758, 16.125, 13.914], [-19.48, 17.181, 13.967], [-13.044, 18.896, 13.911], [-16.772, 19.933, 13.96], [0.0, 0.0, 10.798], [2.704, 2.763, 10.798], [-1.014, 3.799, 10.798], [-4.731, 4.835, 10.798], [1.69, 6.562, 10.798], [-2.028, 7.598, 10.798], [-5.745, 8.634, 10.798], [-9.462, 9.671, 10.798], [-13.18, 10.707, 10.798], [-3.041, 11.398, 10.798], [-6.759, 12.434, 10.798], [-10.476, 13.47, 10.798], [-14.193, 14.506, 10.798], [-17.911, 15.542, 10.798], [-11.49, 17.269, 10.798], [-15.207, 18.305, 10.798], [0.563, 2.187, 8.984], [3.267, 4.95, 8.984], [-0.451, 5.987, 8.984], [-4.168, 7.023, 8.984], [-3.154, 3.224, 8.984], [-1.464, 9.786, 8.984], [-5.182, 10.822, 8.984], [-8.899, 11.858, 8.984], [-12.616, 12.894, 8.984], [-7.885, 8.059, 8.984], [-11.602, 9.095, 8.984], [-9.913, 15.657, 8.984], [-13.63, 16.693, 8.984], [-17.347, 17.73, 8.984], [-16.334, 13.93, 8.984], [-14.644, 20.492, 8.984], [-1.577, 1.612, 7.159], [1.126, 4.375, 7.159], [-2.591, 5.411, 7.159], [-6.308, 6.447, 7.159], [0.113, 8.174, 7.159], [-3.605, 9.21, 7.159], [-7.322, 10.246, 7.159], [-11.039, 11.282, 7.159], [-14.757, 12.319, 7.159], [-4.618, 13.009, 7.159], [-8.336, 14.046, 7.159], [-12.053, 15.082, 7.159], [-15.77, 16.118, 7.159], [-19.488, 17.154, 7.159], [-13.067, 18.881, 7.159], [-16.784, 19.917, 7.159]]}}], "notes_on_the_results": {"notes": ["in the first cell, the contact's top layer has distorted, by up to 0.07 Å, as in a charge density wave that fits this cell or by the sheet's pull, while the slab's bottom was held flat, so the barriers and the step in the vacuum level include any change that this makes in the contact", "in the second cell, the contact's top layer has distorted, by up to 0.13 Å, as in a charge density wave that fits this cell or by the sheet's pull, while the slab's bottom was held flat, so the barriers and the step in the vacuum level include any change that this makes in the contact"]}, "run_times": ["starting structure from the learned potential PET-MAD, 2 runs (132 to 138 atoms): 58 to 62 s each on 16 vCPUs (AMD EPYC).", "r²SCAN+rVV10 relaxation in our DFT code, 2 runs (132 to 138 atoms): 1,229 to 2,999 s each on 60 vCPUs (Intel Xeon).", "r²SCAN+rVV10 single point in our DFT code, 2 runs (132 to 138 atoms): 228 to 474 s each on 60 vCPUs (Intel Xeon).", "r²SCAN+rVV10 single points on the whole and its two parts in our DFT code, 2 runs (132 to 138 atoms): 316 to 320 s each on 60 vCPUs (Intel Xeon)."]}